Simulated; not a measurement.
{"formula": "CeCd(PO4)2", "space_group": "I-4m2", "property": "electric field gradients and quadrupole couplings", "method": {"name": "r²SCAN", "program": "dft", "known_error": "In our tests on 74 crystals, 83 quadrupole couplings of various elements lay typically 10% from the measured ones, and within 25% four times in five, though small ones can be far off."}, "notes": ["The gradients are for atoms at rest. Vzz is the tensor's principal value of largest size. A coupling is the size of eQVzz/h, for the isotope's tabulated quadrupole moment Q (Stone, IAEA, INDC(NDS)-0833, 2021). A site's number counts its element's sites in the structure's order.", "Spin–orbit coupling is left out, which can move the gradients at and beside Ce. In our tests it moved some heavy elements' by next to nothing, and Bi's in Bi₂Se₃ by over half.", "The remaining notes are on the crystal's structure and ground state.", "The gap of an oxide of Zn, Cd, In or tetravalent Sn in r²SCAN is often half the real one."], "values": {"sites": {"Ce": {"Vzz_1e21_V_per_m2": -8.95, "asymmetry": 0.0}, "Cd": {"Vzz_1e21_V_per_m2": -1.43, "asymmetry": 0.0}, "P1": {"Vzz_1e21_V_per_m2": -1.25, "asymmetry": 0.0}, "P2": {"Vzz_1e21_V_per_m2": -0.46, "asymmetry": 0.0}, "O1": {"Vzz_1e21_V_per_m2": 8.25, "asymmetry": 0.36, "Vzz_axis": "towards a neighbouring P", "isotope": "17O", "quadrupole_coupling_size_MHz": 5.11, "highest_NQR_line_MHz": 1.49}, "O2": {"Vzz_1e21_V_per_m2": 8.84, "asymmetry": 0.24, "Vzz_axis": "towards a neighbouring P", "isotope": "17O", "quadrupole_coupling_size_MHz": 5.47, "highest_NQR_line_MHz": 1.62}}}, "structure": {"cell": {"a": 6.945, "c": 6.097}, "sites": [["Ce", "2a", 0, 0, 0], ["Cd", "2c", 0, 0.5, 0.25], ["P", "2b", 0, 0, 0.5], ["P", "2d", 0, 0.5, 0.75], ["O", "8i", 0.1723, 0, 0.6595], ["O", "8i", 0.3239, 0, 0.0958]], "relaxed_in": "r²SCAN", "starting_structure": "a calculated one, made by putting other elements into a structure from the Materials Project or the Crystallography Open Database and relaxing it with the learned potential PET-OMat"}, "ground_state": {"method": "r²SCAN", "program": "dft", "energy_above_hull_meV_per_atom": 0, "magnetic_order": "none"}, "notes_on_the_results": {"notes": ["By Löwdin's projections, O1's p orbital along the axis of Vzz holds 1.58 electrons, and the two across it 1.75 each on average; O2's p orbital along the axis of Vzz holds 1.54 electrons, and the two across it 1.77 each on average. These counts move charge from anions to cations, so they compare only between sites with like neighbours, and to about 0.03 electron. In our tests such counts followed large changes of a gradient, but not always those of about 10%."]}, "run_times": {"this_property": ["r²SCAN single point with electric field gradients (12 atoms, 256 k-points): 21 s on 4 vCPUs (Intel Xeon).", "r²SCAN single point (12 atoms, 256 k-points): 37 s on 4 vCPUs (Intel Xeon).", "Together these used 3.9 vCPU-minutes."]}}